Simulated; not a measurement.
{"formula": "C8H7N3", "space_group": "P2_1/c", "property": "electric field gradients and quadrupole couplings", "method": {"name": "r²SCAN+rVV10", "program": "dft", "known_error": "In our tests on 74 crystals, 83 quadrupole couplings of various elements lay typically 10% from the measured ones, and within 25% four times in five, though small ones can be far off."}, "notes": ["The gradients are for atoms at rest. Vzz is the tensor's principal value of largest size. A coupling is the size of eQVzz/h, for the isotope's tabulated quadrupole moment Q (Stone, IAEA, INDC(NDS)-0833, 2021). A site's number counts its element's sites in the structure's order.", "Our tests had no ²H, and no ¹⁴N in a molecule. Where water or a CH₃, NH₃ or NH₄ group turns, a measured coupling is an average, and can be far smaller.", "The remaining notes are on the crystal's structure and ground state.", "In a crystal of molecules, the gap in r²SCAN+rVV10 was typically 35 to 45% narrower than by G₀W₀ in our tests."], "caution": "Some of these results are doubtful; see the notes after them.", "values": {"sites": {"C1": {"Vzz_1e21_V_per_m2": 3.5, "asymmetry": 0.26}, "C2": {"Vzz_1e21_V_per_m2": 2.67, "asymmetry": 0.13}, "C3": {"Vzz_1e21_V_per_m2": 2.93, "asymmetry": 0.61}, "C4": {"Vzz_1e21_V_per_m2": 2.84, "asymmetry": 0.1}, "C5": {"Vzz_1e21_V_per_m2": -1.28, "asymmetry": 0.95}, "C6": {"Vzz_1e21_V_per_m2": 1.49, "asymmetry": 0.28}, "C7": {"Vzz_1e21_V_per_m2": 3.06, "asymmetry": 0.62}, "C8": {"Vzz_1e21_V_per_m2": -2.34, "asymmetry": 0.2}, "H1": {"Vzz_1e21_V_per_m2": 2.81, "asymmetry": 0.07, "isotope": "2H", "quadrupole_coupling_size_MHz": 0.194, "highest_NQR_line_MHz": 0.149}, "H2": {"Vzz_1e21_V_per_m2": 2.8, "asymmetry": 0.05, "isotope": "2H", "quadrupole_coupling_size_MHz": 0.193, "highest_NQR_line_MHz": 0.147}, "H3": {"Vzz_1e21_V_per_m2": 2.91, "asymmetry": 0.05, "isotope": "2H", "quadrupole_coupling_size_MHz": 0.201, "highest_NQR_line_MHz": 0.153}, "H4": {"Vzz_1e21_V_per_m2": 3.02, "asymmetry": 0.06, "isotope": "2H", "quadrupole_coupling_size_MHz": 0.209, "highest_NQR_line_MHz": 0.16}, "H5": {"Vzz_1e21_V_per_m2": 2.8, "asymmetry": 0.07, "isotope": "2H", "quadrupole_coupling_size_MHz": 0.194, "highest_NQR_line_MHz": 0.149}, "H6": {"Vzz_1e21_V_per_m2": 2.47, "asymmetry": 0.18, "isotope": "2H", "quadrupole_coupling_size_MHz": 0.171, "highest_NQR_line_MHz": 0.136}, "H7": {"Vzz_1e21_V_per_m2": 2.99, "asymmetry": 0.08, "isotope": "2H", "quadrupole_coupling_size_MHz": 0.207, "highest_NQR_line_MHz": 0.159}, "N1": {"Vzz_1e21_V_per_m2": -8.62, "asymmetry": 0.23, "Vzz_axis": "at 58° to its shortest bond (to C)", "isotope": "14N", "quadrupole_coupling_size_MHz": 4.26, "highest_NQR_line_MHz": 3.44}, "N2": {"Vzz_1e21_V_per_m2": -8.63, "asymmetry": 0.74, "Vzz_axis": "at 68° to its shortest bond (to N)", "isotope": "14N", "quadrupole_coupling_size_MHz": 4.27, "highest_NQR_line_MHz": 3.99}, "N3": {"Vzz_1e21_V_per_m2": 5.25, "asymmetry": 0.76, "Vzz_axis": "at 72° to the line to its nearest atom, an H", "isotope": "14N", "quadrupole_coupling_size_MHz": 2.6, "highest_NQR_line_MHz": 2.44}}}, "structure": {"cell": {"a": 6.858, "b": 8.997, "c": 10.714, "beta": 93.31}, "sites": [["C", "4e", 0.0553, 0.1557, 0.3644], ["C", "4e", 0.0611, 0.2291, 0.9521], ["C", "4e", 0.0972, 0.708, 0.4754], ["C", "4e", 0.1122, 0.5668, 0.1442], ["C", "4e", 0.2153, 0.1294, 0.2836], ["C", "4e", 0.2691, 0.5052, 0.7275], ["C", "4e", 0.2637, 0.5976, 0.0682], ["C", "4e", 0.4251, 0.0323, 0.1585], ["H", "4e", 0.0947, 0.6193, 0.4065], ["H", "4e", 0.1277, 0.0253, 0.7093], ["H", "4e", 0.1884, 0.1583, 0.9647], ["H", "4e", 0.2067, 0.6139, 0.7384], ["H", "4e", 0.396, 0.5309, 0.0759], ["H", "4e", 0.4452, 0.7419, 0.3731], ["H", "4e", 0.5178, 0.5356, 0.6041], ["N", "4e", 0.2586, 0.7081, 0.9845], ["N", "4e", 0.3304, 0.2416, 0.2501], ["N", "4e", 0.4555, 0.1795, 0.1743]], "relaxed_in": "r²SCAN+rVV10", "starting_structure": "a measured one from the Crystallography Open Database"}, "ground_state": {"method": "r²SCAN+rVV10", "program": "dft", "energy_above_hull_meV_per_atom": 224, "magnetic_order": "none"}, "notes_on_the_results": {"notes": ["By Löwdin's projections, N1's p orbital along the axis of Vzz holds 1.58 electrons, and the two across it 1.17 each on average; N2's p orbital along the axis of Vzz holds 1.54 electrons, and the two across it 1.13 each on average; N3's p orbital along the axis of Vzz holds 1.08 electrons, and the two across it 1.39 each on average. These counts move charge from anions to cations, so they compare only between sites with like neighbours, and to about 0.03 electron. In our tests such counts followed large changes of a gradient, but not always those of about 10%.", "Where the asymmetry is near 1, Vzz's sign and axis say little."]}, "run_times": {"this_property": ["r²SCAN+rVV10 single point with electric field gradients (72 atoms, 72 k-points): 15 s on 16 vCPUs (AMD EPYC).", "r²SCAN+rVV10 single point (72 atoms, 72 k-points): 52 s on 16 vCPUs (Intel Xeon).", "Together these used 18 vCPU-minutes."]}}